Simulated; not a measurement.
{"formula": "Zn2Sn2AsP3", "space_group": "C2", "property": "point defect", "of": {"defect": "P vacancy", "site": ["P", "4c", 0.2501, 0.2582, 0.7693]}, "method": {"name": "HSE06 supercell at one k-point, with the atoms held where r²SCAN left them after a search in PBEsol, and corrected for its size", "program": "VASP 6.6.1, with our DFT code for the band gap and the permittivities, and pydefect 0.10.1 for the correction", "known_error": "Seven anion vacancies' levels were 0.5 eV from measured ones on average."}, "caution": "Some of these results are doubtful; see the notes after them.", "structure": {"cell": {"a": 12.781, "b": 5.695, "c": 5.71, "beta": 116.55}, "sites": [["Zn", "4c", 0.1293, 0, 0.8695], ["Sn", "4c", 0.1256, 0.512, 0.379], ["As", "2a", 0, 0.229, 0], ["P", "2b", 0, 0.7797, 0.5], ["P", "4c", 0.2501, 0.2582, 0.7693]], "relaxed_in": "r²SCAN", "starting_structure": "a calculated one from the Open Quantum Materials Database"}, "values": {"host_band_gap_eV": 1.39, "stable_charges": [1, 0, -1], "further_charges_may_be_stable": true, "transition_levels": [{"charges": "+1/0", "above_valence_band_eV": 0.6, "below_conduction_band_eV": 0.8}, {"charges": "0/-1", "above_valence_band_eV": 0.92, "below_conduction_band_eV": 0.47}]}, "ground_state": {"method": "r²SCAN", "program": "our DFT code", "energy_above_hull_meV_per_atom": 3, "magnetic_order": "none"}, "notes_on_the_results": {"notes": ["Charges from +3 to −1 were calculated, in a supercell of 48 atoms whose images lie 10.7 Å apart. There, at one mean-value k-point, away from Γ, VASP relaxed 13 defect structures with PBEsol, and then, with r²SCAN, the best at each charge that the defect held. A relaxation stops, often at its first step in the second functional, once it is predicted to gain under 4 meV more in the first or 8 meV in the second, and that gain is counted. One that runs out of steps may have up to 50 meV left. The size correction (after Kumagai and Oba) uses a static permittivity of 13.2 to 13.7 by axis. Of two sites it is on the one that is lowest at a charge of +3, by 0.02 eV in PBEsol. Its other charges were started only there, and on another site its levels may differ.", "VASP then ran HSE06 on three of the defect's structures and on the perfect cell, with the atoms held. Those are the states that were stable in r²SCAN or might become so, and the hybrid hasn't tested any other charge. The valence-band top is the perfect cell's highest level, moved by r²SCAN's step from its k-point to the true top, and the gap of 1.4 eV is HSE06's by our DFT code. These values leave out spin–orbit coupling, which narrows the ground state's gap by 0.04 eV.", "As the Fermi level rises through the gap, the defect's charge seems to go from +1 to 0, then −1. (+1/0) lies 0.60 eV above the valence-band top and 0.80 eV below the conduction-band bottom. (0/−1) lies 0.92 eV above the valence-band top and 0.47 eV below the conduction-band bottom.", "Counting from the valence-band top, the study from r²SCAN's energies, in the same gap, has (+1/0) at 0.55 eV; (0/−1) at 0.91 eV. Not all of that study's levels are settled.", "At a charge of +1, its 2 nearest Zn (at first 2.38 Å away) move about 0.45 Å outwards, and its 2 nearest Sn (at first 2.53 Å away) move about 0.25 Å inwards. At a charge of 0, with one unpaired electron and 67% of the atoms' spin on two Sn, one As and one P, its 2 nearest Zn (at first 2.38 Å away) move about 0.4 Å outwards, and its 2 nearest Sn (at first 2.53 Å away) move about 0.35 Å inwards. At a charge of −1, its 2 nearest Zn (at first 2.38 Å away) move about 0.35 Å outwards, and its 2 nearest Sn (at first 2.53 Å away) move about 0.4 Å inwards.", "The study in r²SCAN has these doubts, which the hybrid hasn't tested. A separate search, for the crystal's doping limits, found this defect lower, with a formation energy at the valence-band top of 2.00 eV at a charge of −1, though perhaps on another site. So a stable charge or a level may be missing or wrong here.", "The remaining notes are on the crystal's structure and ground state.", "At its size, the gap in r²SCAN is typically 20 to 40% too narrow, by our tests, and can be under half the real one."]}, "run_times": {"this_property": ["Our DFT code, r²SCAN single point (8 atoms, 48 k-points): 13 s on 4 vCPUs (Intel Xeon Platinum 8488C).", "Our DFT code, HSE06 single point with band energies (8 atoms, 75 k-points, bands at 3 k-points): 86 s on 16 vCPUs (Intel Xeon).", "Our DFT code, r²SCAN single point with band energies (8 atoms, 5×5×5 k-mesh, bands at 4 k-points): 14 s on 4 vCPUs (Intel Xeon).", "Our DFT code, r²SCAN DFPT Γ-point phonons, permittivity and Born charges with their ground state (8 atoms, 128 k-points, 9×9×9 k-mesh for the density and further k-points of its own for the field's response): 2.2 min on 16 vCPUs (AMD EPYC).", "pydefect, finite-size charge corrections, 14 runs: 2 to 3 s each on 4 vCPUs, summing to 32 s.", "Its runs, timed or not, include those on the perfect crystal, and the semilocal search for the defect's structures."]}}